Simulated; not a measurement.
{"material": "amorphous B₂O₃ on Ga₂AsP", "family": "amorphous insulators on silicon, germanium and other cubic channels", "design": {"channel": "Ga2AsP", "host": "B", "guest": null, "share": 0.3, "nitrogen": 0}, "what": "one periodic stack of amorphous B₂O₃ and Ga₂AsP(001), with two interfaces", "formula": "Ga48As20B64O108P20", "method": "A stack is periodic, with two abrupt interfaces on Ga₂AsP(001), and has no native oxide, interlayer, hydrogen or fixed charge. Both of the channel's faces end in Ga. The insulator has just enough extra anions to take the electrons of the faces' cut bonds. The channel is an unstrained, ordered cell of eight atoms, and not a random alloy. The insulator was melted and quenched between the faces by the learned potential PET-MAD, with every mass set to 25 u, under restraints that keep the channel whole, its back bonds free of anions, the anions apart and the film unpolarised. Then r²SCAN relaxed it for up to about eight steps at one k-point, with the channel's inner planes held, and lined up the two sides by the potentials at their atoms. The insulator's edges are medians over 6 cells of the glass alone, which PET-MAD quenched and r²SCAN relaxed. They are from PBE0 with 1/ε∞ of exact exchange, in one snapshot of PET-MAD's zero-point and 300 K vibrations. The channel's edges are HSE06's at r²SCAN's lattice, with the valence edge raised as spin–orbit coupling raises r²SCAN's. The code is our DFT code, but for the channel's lattice and spin–orbit shift and the glass's ε∞, which are VASP's.", "check_against_measurements": {"summary": "This method failed its check, against internal photoemission from one group on 12 channels and photoemission from seven groups on silicon. Between channels, a change in the insulator's conduction edge over the channel's valence edge was 0.68 eV off (root mean square), where 0.5 was allowed and predicting no change gives 0.70. A change of insulator was 0.69 eV off for electrons, against 0.64, and 0.87 for holes, against 0.92. Without silica, both were about twice as far off as predicting no change. Against internal photoemission, the conduction edges of insulators other than silica lay 0.5 eV too low on silicon, on average, and 0.5 eV too high on germanium. Barriers for holes were 0.7 eV too high on average, and Al₂O₃'s and HfO₂'s on silicon 0.9 to 2.3 eV too high. Nine of the alloy channels weren't compared, SiGe among them. The channel's gap, which the barrier for electrons subtracts, is unchecked, as are the density, the permittivity and the bonds.", "properties": {}}, "caveats": ["The potential feels no long-range field, and it sets where the ions near the interface end up, and so the interface's dipole. Melting eight pairs again in r²SCAN moved their mean barriers by up to 0.7 eV, and the standard errors leave that out.", "A stack has a gap if r²SCAN gives it over 0.3 eV at its one k-point. The others are averaged in, and the mean is unsound if they are the majority.", "By our own rule, a cell is partly crystallised if its cations' strongest Bragg peak is over half a perfect crystal's. Glassy ones have 0.15 to 0.4 of it, and some lie between.", "The hybrid's gaps of these glasses can miss those of real films by about 2 eV either way. Silica's is 9.9 eV against a measured 8.9 (Afanas'ev and Stesmans, 2000)."], "this_stack": {"electron_barrier_ev": 3.268, "hole_barrier_ev": 5.301, "r2scan_gap_at_one_k_point_ev": 1.824}, "mean_of_all_stacks": {"electron_barrier_ev": 4.107, "hole_barrier_ev": 4.462, "percent_with_a_gap": 100.0}, "partly_crystallised": false, "strongest_bragg_peak_of_the_cations": 0.161, "mean_atom_of_the_channel_faces": {"bonds_to_insulator_anions": 1.938, "bonds_to_insulator_cations": 0.0, "bonds_along_the_face": 0.0, "share_with_under_four_bonds": 0.062}, "largest_force_left_ev_angstrom": 0.231, "quench_ps": 13.8, "structure_from_learned_potential": {"lattice_angstrom": [[11.115, 0.0, 0.0], [0.0, 11.115, 0.0], [0.0, 0.0, 35.529]], "sites_fractional": [["Ga", 0.0292, 0.0053, 0.3922], ["Ga", 0.2149, 0.2313, 0.3918], ["Ga", 0.9912, 0.483, 0.3843], ["Ga", 0.289, 0.7822, 0.3912], ["Ga", 0.4876, 0.9923, 0.387], ["Ga", 0.7297, 0.2162, 0.3958], ["Ga", 0.5138, 0.4857, 0.391], ["Ga", 0.7224, 0.7425, 0.3845], ["P", 0.1227, 0.3697, 0.349], ["As", 0.3688, 0.1318, 0.352], ["P", 0.1389, 0.876, 0.3518], ["As", 0.3803, 0.6181, 0.3543], ["P", 0.6307, 0.359, 0.3531], ["As", 0.8746, 0.1127, 0.3549], ["P", 0.6175, 0.8762, 0.3484], ["As", 0.8785, 0.6339, 0.3512], ["Ga", 0.996, 0.2437, 0.3134], ["Ga", 0.2485, 0.0035, 0.3123], ["Ga", 0.0125, 0.7569, 0.3129], ["Ga", 0.2469, 0.5003, 0.3136], ["Ga", 0.5033, 0.249, 0.313], ["Ga", 0.7484, 0.0006, 0.3126], ["Ga", 0.4996, 0.7416, 0.312], ["Ga", 0.7459, 0.4962, 0.3139], ["P", 0.125, 0.125, 0.2737], ["As", 0.375, 0.375, 0.2737], ["P", 0.125, 0.625, 0.2737], ["As", 0.375, 0.875, 0.2737], ["P", 0.625, 0.125, 0.2737], ["As", 0.875, 0.375, 0.2737], ["P", 0.625, 0.625, 0.2737], ["As", 0.875, 0.875, 0.2737], ["Ga", 0.0044, 0.0, 0.2346], ["Ga", 0.2456, 0.25, 0.2346], ["Ga", 0.0044, 0.5, 0.2346], ["Ga", 0.2456, 0.75, 0.2346], ["Ga", 0.5044, 0.0, 0.2346], ["Ga", 0.7456, 0.25, 0.2346], ["Ga", 0.5044, 0.5, 0.2346], ["Ga", 0.7456, 0.75, 0.2346], ["P", 0.125, 0.375, 0.1955], ["As", 0.375, 0.125, 0.1955], ["P", 0.125, 0.875, 0.1955], ["As", 0.375, 0.625, 0.1955], ["P", 0.625, 0.375, 0.1955], ["As", 0.875, 0.125, 0.1955], ["P", 0.625, 0.875, 0.1955], ["As", 0.875, 0.625, 0.1955], ["Ga", 0.0044, 0.25, 0.1564], ["Ga", 0.2456, 0.0, 0.1564], ["Ga", 0.0044, 0.75, 0.1564], ["Ga", 0.2456, 0.5, 0.1564], ["Ga", 0.5044, 0.25, 0.1564], ["Ga", 0.7456, 0.0, 0.1564], ["Ga", 0.5044, 0.75, 0.1564], ["Ga", 0.7456, 0.5, 0.1564], ["P", 0.125, 0.125, 0.1173], ["As", 0.375, 0.375, 0.1173], ["P", 0.125, 0.625, 0.1173], ["As", 0.375, 0.875, 0.1173], ["P", 0.625, 0.125, 0.1173], ["As", 0.875, 0.375, 0.1173], ["P", 0.625, 0.625, 0.1173], ["As", 0.875, 0.875, 0.1173], ["Ga", 0.9984, 0.0047, 0.0787], ["Ga", 0.251, 0.2466, 0.0785], ["Ga", 0.0046, 0.4967, 0.0792], ["Ga", 0.2508, 0.7484, 0.0791], ["Ga", 0.5033, 0.9969, 0.0753], ["Ga", 0.7378, 0.2587, 0.0791], ["Ga", 0.5011, 0.502, 0.0766], ["Ga", 0.7474, 0.752, 0.0781], ["P", 0.1276, 0.3722, 0.0419], ["As", 0.3689, 0.1228, 0.0345], ["P", 0.1233, 0.8731, 0.0409], ["As", 0.3877, 0.6439, 0.0378], ["P", 0.6161, 0.3705, 0.0374], ["As", 0.8746, 0.1426, 0.0429], ["P", 0.6388, 0.8784, 0.0374], ["As", 0.8682, 0.6143, 0.0388], ["Ga", 0.0135, 0.2414, 0.0009], ["Ga", 0.2187, 0.0058, 0.9989], ["Ga", 0.0312, 0.7144, 0.0103], ["Ga", 0.2501, 0.5081, 0.0098], ["Ga", 0.5279, 0.2198, 0.9957], ["Ga", 0.7501, 0.0268, 0.0017], ["Ga", 0.5525, 0.7395, 0.9952], ["Ga", 0.7275, 0.4997, 0.9975], ["O", 0.6658, 0.5989, 0.6992], ["B", 0.3075, 0.5567, 0.9073], ["O", 0.5732, 0.4393, 0.8083], ["O", 0.441, 0.1381, 0.7261], ["O", 0.8156, 0.018, 0.7089], ["O", 0.3342, 0.7556, 0.5821], ["O", 0.7787, 0.4117, 0.6959], ["O", 0.1143, 0.1255, 0.4128], ["B", 0.5697, 0.7448, 0.5165], ["O", 0.0317, 0.596, 0.636], ["O", 0.7912, 0.9501, 0.6067], ["O", 0.1889, 0.6442, 0.7705], ["O", 0.5052, 0.6006, 0.8425], ["B", 0.935, 0.4244, 0.9541], ["B", 0.91, 0.5883, 0.6321], ["O", 0.8554, 0.6918, 0.5369], ["B", 0.0272, 0.9855, 0.6581], ["O", 0.5443, 0.9965, 0.6732], ["B", 0.8679, 0.048, 0.6082], ["B", 0.6634, 0.5448, 0.5061], ["B", 0.5944, 0.5538, 0.8205], ["O", 0.6985, 0.7157, 0.5786], ["O", 0.0205, 0.9753, 0.9256], ["B", 0.4815, 0.2514, 0.7325], ["O", 0.2043, 0.6872, 0.4244], ["B", 0.0513, 0.4492, 0.4638], ["B", 0.8515, 0.1235, 0.725], ["B", 0.4279, 0.0333, 0.7451], ["O", 0.0723, 0.0872, 0.9814], ["B", 0.2965, 0.9436, 0.7924], ["B", 0.807, 0.5948, 0.8003], ["O", 0.0234, 0.6898, 0.7307], ["O", 0.1836, 0.2431, 0.8488], ["O", 0.2178, 0.3425, 0.5998], ["O", 0.4013, 0.8797, 0.4121], ["O", 0.3613, 0.0341, 0.7775], ["O", 0.9779, 0.9043, 0.6826], ["B", 0.2296, 0.1825, 0.8781], ["B", 0.6205, 0.6927, 0.678], ["B", 0.1778, 0.8724, 0.843], ["B", 0.3537, 0.9697, 0.9339], ["B", 0.389, 0.3941, 0.9476], ["O", 0.8758, 0.3872, 0.4039], ["B", 0.5347, 0.9077, 0.6991], ["O", 0.4848, 0.4082, 0.4349], ["O", 0.7174, 0.4706, 0.5307], ["O", 0.0269, 0.7261, 0.4611], ["B", 0.7323, 0.8387, 0.4703], ["O", 0.3357, 0.2269, 0.8934], ["O", 0.8807, 0.9765, 0.9733], ["O", 0.493, 0.1952, 0.6507], ["B", 0.638, 0.749, 0.6104], ["O", 0.8681, 0.8351, 0.4856], ["B", 0.1045, 0.5647, 0.9454], ["O", 0.8181, 0.4198, 0.9637], ["O", 0.5959, 0.8645, 0.6109], ["O", 0.3444, 0.6433, 0.8836], ["O", 0.2667, 0.9278, 0.9569], ["B", 0.4908, 0.169, 0.4805], ["B", 0.2062, 0.0935, 0.6395], ["B", 0.3982, 0.3213, 0.4368], ["O", 0.3054, 0.4383, 0.5281], ["O", 0.1736, 0.0904, 0.8964], ["O", 0.2168, 0.5993, 0.6064], ["O", 0.9747, 0.433, 0.7676], ["O", 0.9995, 0.8542, 0.536], ["O", 0.8563, 0.8229, 0.7314], ["O", 0.0629, 0.7398, 0.5884], ["O", 0.0173, 0.2656, 0.5944], ["O", 0.6147, 0.0875, 0.4125], ["O", 0.6359, 0.6005, 0.4064], ["O", 0.4005, 0.0843, 0.9406], ["O", 0.1381, 0.617, 0.9808], ["O", 0.8459, 0.1424, 0.5848], ["B", 0.0404, 0.2033, 0.7571], ["B", 0.8064, 0.6626, 0.5719], ["O", 0.5061, 0.8263, 0.9552], ["O", 0.5206, 0.2852, 0.7671], ["B", 0.6689, 0.9631, 0.6102], ["O", 0.5733, 0.0772, 0.4788], ["O", 0.4812, 0.3305, 0.7028], ["O", 0.6571, 0.2678, 0.5394], ["O", 0.3599, 0.3576, 0.6485], ["B", 0.4816, 0.8194, 0.9182], ["O", 0.1587, 0.7656, 0.8244], ["O", 0.5741, 0.6213, 0.517], ["B", 0.8855, 0.9141, 0.7075], ["O", 0.9665, 0.3619, 0.4648], ["O", 0.1181, 0.8909, 0.8757], ["B", 0.1025, 0.6565, 0.4397], ["B", 0.1068, 0.9877, 0.8988], ["O", 0.7367, 0.7384, 0.4398], ["B", 0.1061, 0.6479, 0.6103], ["O", 0.8423, 0.5807, 0.6633], ["B", 0.067, 0.4076, 0.7426], ["O", 0.1434, 0.9338, 0.5761], ["B", 0.392, 0.4504, 0.5556], ["O", 0.8652, 0.6644, 0.7748], ["O", 0.4768, 0.9285, 0.7325], ["B", 0.3906, 0.8326, 0.5575], ["B", 0.7413, 0.3557, 0.543], ["O", 0.963, 0.9088, 0.4292], ["O", 0.6418, 0.1215, 0.9786], ["O", 0.7932, 0.2455, 0.4433], ["O", 0.4583, 0.2838, 0.9453], ["B", 0.9069, 0.7894, 0.5218], ["O", 0.0254, 0.3673, 0.8298], ["O", 0.9877, 0.532, 0.9413], ["O", 0.486, 0.3732, 0.5601], ["B", 0.0944, 0.2672, 0.8236], ["B", 0.9609, 0.8288, 0.4561], ["O", 0.3286, 0.403, 0.9796], ["O", 0.109, 0.3598, 0.5431], ["O", 0.621, 0.6727, 0.6395], ["O", 0.0898, 0.2903, 0.7343], ["B", 0.3172, 0.6355, 0.5874], ["O", 0.1419, 0.4693, 0.4881], ["O", 0.3987, 0.553, 0.5764], ["O", 0.6556, 0.8125, 0.4995], ["O", 0.7041, 0.3928, 0.7577], ["B", 0.2557, 0.9798, 0.5815], ["B", 0.6362, 0.0373, 0.4486], ["B", 0.4648, 0.6608, 0.8726], ["O", 0.3514, 0.9489, 0.5593], ["B", 0.915, 0.7242, 0.7454], ["O", 0.7157, 0.9455, 0.45], ["B", 0.535, 0.2857, 0.538], ["O", 0.8628, 0.5894, 0.5963], ["O", 0.4644, 0.2215, 0.5143], ["O", 0.009, 0.3269, 0.9579], ["O", 0.6998, 0.5441, 0.469], ["O", 0.1477, 0.0056, 0.6598], ["O", 0.052, 0.5361, 0.4338], ["O", 0.9639, 0.0487, 0.6317], ["O", 0.1894, 0.5508, 0.9189], ["B", 0.9048, 0.2485, 0.579], ["B", 0.9563, 0.4349, 0.8057], ["B", 0.5999, 0.3736, 0.7773], ["O", 0.2722, 0.0667, 0.608], ["B", 0.7588, 0.5292, 0.6861], ["O", 0.0765, 0.1915, 0.7938], ["B", 0.1149, 0.3226, 0.5797], ["O", 0.4288, 0.2068, 0.4498], ["B", 0.0731, 0.8395, 0.567], ["B", 0.398, 0.1923, 0.9242], ["O", 0.6201, 0.0737, 0.6166], ["B", 0.9867, 0.0153, 0.96], ["B", 0.1118, 0.6131, 0.7425], ["O", 0.4756, 0.8032, 0.5323], ["B", 0.1875, 0.4202, 0.5208], ["O", 0.2721, 0.8397, 0.7728], ["O", 0.3902, 0.4707, 0.9183], ["B", 0.5504, 0.0885, 0.648], ["O", 0.2504, 0.9595, 0.828], ["O", 0.2104, 0.2077, 0.6526], ["O", 0.6914, 0.6211, 0.8103], ["O", 0.4005, 0.9035, 0.9048], ["B", 0.8782, 0.3313, 0.4382], ["O", 0.6245, 0.6066, 0.979], ["O", 0.2867, 0.3397, 0.4227], ["O", 0.8661, 0.5042, 0.8196], ["O", 0.7767, 0.2207, 0.7243], ["B", 0.6862, 0.6226, 0.4409], ["B", 0.2619, 0.3027, 0.6334], ["O", 0.8511, 0.3387, 0.5592], ["B", 0.2058, 0.75, 0.7891], ["O", 0.5793, 0.7938, 0.6946], ["B", 0.7527, 0.3413, 0.7261], ["B", 0.4448, 0.2927, 0.6678], ["O", 0.5317, 0.7387, 0.8933], ["O", 0.1268, 0.5003, 0.7268], ["O", 0.9605, 0.1222, 0.7434]]}, "structure_after_r2scan": {"lattice_angstrom": [[11.115, 0.0, 0.0], [0.0, 11.115, 0.0], [0.0, 0.0, 35.529]], "sites_fractional": [["Ga", 0.0276, 0.009, 0.3892], ["Ga", 0.2144, 0.2328, 0.3919], ["Ga", 0.9914, 0.4851, 0.3847], ["Ga", 0.2867, 0.786, 0.3907], ["Ga", 0.4874, 0.9938, 0.3866], ["Ga", 0.7274, 0.224, 0.3943], ["Ga", 0.5136, 0.494, 0.3918], ["Ga", 0.7254, 0.7465, 0.3855], ["P", 0.123, 0.3721, 0.3493], ["As", 0.3689, 0.1344, 0.3522], ["P", 0.1398, 0.8786, 0.3506], ["As", 0.38, 0.6221, 0.3546], ["P", 0.6282, 0.3658, 0.3533], ["As", 0.8723, 0.118, 0.3543], ["P", 0.6193, 0.878, 0.3488], ["As", 0.8789, 0.6365, 0.352], ["Ga", 0.9974, 0.2456, 0.3132], ["Ga", 0.2504, 0.0058, 0.3118], ["Ga", 0.0129, 0.7574, 0.3127], ["Ga", 0.2479, 0.5018, 0.3136], ["Ga", 0.5041, 0.2507, 0.313], ["Ga", 0.7487, 0.0018, 0.3123], ["Ga", 0.5012, 0.7434, 0.3122], ["Ga", 0.7465, 0.4985, 0.314], ["P", 0.125, 0.125, 0.2737], ["As", 0.375, 0.375, 0.2737], ["P", 0.125, 0.625, 0.2737], ["As", 0.375, 0.875, 0.2737], ["P", 0.625, 0.125, 0.2737], ["As", 0.875, 0.375, 0.2737], ["P", 0.625, 0.625, 0.2737], ["As", 0.875, 0.875, 0.2737], ["Ga", 0.0044, 0.0, 0.2346], ["Ga", 0.2456, 0.25, 0.2346], ["Ga", 0.0044, 0.5, 0.2346], ["Ga", 0.2456, 0.75, 0.2346], ["Ga", 0.5044, 0.0, 0.2346], ["Ga", 0.7456, 0.25, 0.2346], ["Ga", 0.5044, 0.5, 0.2346], ["Ga", 0.7456, 0.75, 0.2346], ["P", 0.125, 0.375, 0.1955], ["As", 0.375, 0.125, 0.1955], ["P", 0.125, 0.875, 0.1955], ["As", 0.375, 0.625, 0.1955], ["P", 0.625, 0.375, 0.1955], ["As", 0.875, 0.125, 0.1955], ["P", 0.625, 0.875, 0.1955], ["As", 0.875, 0.625, 0.1955], ["Ga", 0.0044, 0.25, 0.1564], ["Ga", 0.2456, 0.0, 0.1564], ["Ga", 0.0044, 0.75, 0.1564], ["Ga", 0.2456, 0.5, 0.1564], ["Ga", 0.5044, 0.25, 0.1564], ["Ga", 0.7456, 0.0, 0.1564], ["Ga", 0.5044, 0.75, 0.1564], ["Ga", 0.7456, 0.5, 0.1564], ["P", 0.125, 0.125, 0.1173], ["As", 0.375, 0.375, 0.1173], ["P", 0.125, 0.625, 0.1173], ["As", 0.375, 0.875, 0.1173], ["P", 0.625, 0.125, 0.1173], ["As", 0.875, 0.375, 0.1173], ["P", 0.625, 0.625, 0.1173], ["As", 0.875, 0.875, 0.1173], ["Ga", 0.9988, 0.0041, 0.079], ["Ga", 0.2496, 0.247, 0.0783], ["Ga", 0.0028, 0.4978, 0.0793], ["Ga", 0.2499, 0.7489, 0.0792], ["Ga", 0.5027, 0.9979, 0.0753], ["Ga", 0.7381, 0.2578, 0.0791], ["Ga", 0.5002, 0.503, 0.0771], ["Ga", 0.7461, 0.7522, 0.0782], ["P", 0.1221, 0.3702, 0.0418], ["As", 0.3662, 0.1225, 0.0339], ["P", 0.122, 0.8731, 0.0408], ["As", 0.3861, 0.6439, 0.0377], ["P", 0.6136, 0.3705, 0.038], ["As", 0.8732, 0.1389, 0.0427], ["P", 0.6368, 0.8781, 0.0373], ["As", 0.8641, 0.6132, 0.0388], ["Ga", 0.0099, 0.2367, 0.0002], ["Ga", 0.2151, 0.0052, 0.9982], ["Ga", 0.0258, 0.7157, 0.011], ["Ga", 0.2453, 0.5082, 0.0115], ["Ga", 0.5266, 0.2211, 0.9966], ["Ga", 0.7471, 0.0253, 0.001], ["Ga", 0.549, 0.7371, 0.9956], ["Ga", 0.7232, 0.4983, 0.9975], ["O", 0.7161, 0.6161, 0.6996], ["B", 0.2915, 0.5572, 0.9098], ["O", 0.554, 0.4679, 0.8107], ["O", 0.5218, 0.1225, 0.737], ["O", 0.7984, 0.0544, 0.7176], ["O", 0.3355, 0.7861, 0.578], ["O", 0.8187, 0.4296, 0.7068], ["O", 0.114, 0.1242, 0.4119], ["B", 0.5795, 0.7879, 0.5215], ["O", 0.0318, 0.6739, 0.6384], ["O", 0.7835, 0.0062, 0.6251], ["O", 0.1648, 0.707, 0.7513], ["O", 0.4629, 0.6288, 0.8389], ["B", 0.9271, 0.4186, 0.9556], ["B", 0.9251, 0.6185, 0.631], ["O", 0.8736, 0.7221, 0.5353], ["B", 0.0141, 0.0243, 0.6698], ["O", 0.4705, 0.9578, 0.6803], ["B", 0.8499, 0.1099, 0.6286], ["B", 0.6523, 0.5815, 0.5124], ["B", 0.5633, 0.5858, 0.8215], ["O", 0.7365, 0.7769, 0.5809], ["O", 0.0165, 0.9676, 0.9239], ["B", 0.5126, 0.2438, 0.7413], ["O", 0.2001, 0.688, 0.4232], ["B", 0.0403, 0.4565, 0.4661], ["B", 0.8338, 0.1533, 0.7371], ["B", 0.4854, 0.0225, 0.7557], ["O", 0.068, 0.0837, 0.9794], ["B", 0.3159, 0.9589, 0.7935], ["B", 0.778, 0.6336, 0.8077], ["O", 0.9627, 0.6944, 0.7298], ["O", 0.1338, 0.2796, 0.8664], ["O", 0.2045, 0.3816, 0.611], ["O", 0.3981, 0.8839, 0.412], ["O", 0.4095, 0.0334, 0.7858], ["O", 0.9693, 0.9443, 0.6955], ["B", 0.2014, 0.201, 0.8864], ["B", 0.6582, 0.7027, 0.6789], ["B", 0.1538, 0.9021, 0.8334], ["B", 0.3511, 0.9748, 0.9331], ["B", 0.3845, 0.3996, 0.9488], ["O", 0.8753, 0.3895, 0.4039], ["B", 0.5268, 0.8835, 0.7058], ["O", 0.4797, 0.4182, 0.4355], ["O", 0.7113, 0.5112, 0.5373], ["O", 0.0271, 0.734, 0.4613], ["B", 0.7354, 0.8576, 0.4693], ["O", 0.3092, 0.2448, 0.8999], ["O", 0.8745, 0.9777, 0.9709], ["O", 0.4181, 0.1622, 0.6683], ["B", 0.6759, 0.7892, 0.614], ["O", 0.8735, 0.8563, 0.4821], ["B", 0.093, 0.5604, 0.948], ["O", 0.811, 0.4076, 0.9656], ["O", 0.6083, 0.8904, 0.6192], ["O", 0.3172, 0.6481, 0.886], ["O", 0.2646, 0.9318, 0.9558], ["B", 0.4973, 0.1866, 0.4815], ["B", 0.1852, 0.1183, 0.643], ["B", 0.3947, 0.3295, 0.4373], ["O", 0.2899, 0.4451, 0.5312], ["O", 0.167, 0.0887, 0.8955], ["O", 0.192, 0.6457, 0.5968], ["O", 0.9789, 0.4907, 0.7835], ["O", 0.0029, 0.8959, 0.5316], ["O", 0.8298, 0.8589, 0.7391], ["O", 0.0623, 0.8186, 0.5913], ["O", 0.0012, 0.3169, 0.6071], ["O", 0.6085, 0.0994, 0.4117], ["O", 0.6327, 0.61, 0.4089], ["O", 0.3979, 0.0896, 0.9385], ["O", 0.1317, 0.617, 0.9819], ["O", 0.819, 0.2065, 0.6071], ["B", 0.0098, 0.2339, 0.7717], ["B", 0.8315, 0.7044, 0.5715], ["O", 0.5042, 0.8293, 0.9564], ["O", 0.5401, 0.295, 0.7747], ["B", 0.6617, 0.9966, 0.6285], ["O", 0.5819, 0.0966, 0.4793], ["O", 0.4751, 0.3155, 0.7119], ["O", 0.6571, 0.3052, 0.543], ["O", 0.346, 0.3595, 0.6605], ["B", 0.4745, 0.8182, 0.92], ["O", 0.1207, 0.8143, 0.8078], ["O", 0.5725, 0.6654, 0.5254], ["B", 0.8679, 0.951, 0.7172], ["O", 0.9573, 0.3675, 0.4662], ["O", 0.0882, 0.9131, 0.8653], ["B", 0.0999, 0.6603, 0.4398], ["B", 0.0917, 0.9919, 0.895], ["O", 0.7324, 0.7512, 0.4415], ["B", 0.0985, 0.7157, 0.6085], ["O", 0.872, 0.5492, 0.6571], ["B", 0.0399, 0.4432, 0.7534], ["O", 0.1628, 0.9833, 0.5626], ["B", 0.3786, 0.4706, 0.5565], ["O", 0.8412, 0.7056, 0.7842], ["O", 0.5247, 0.9131, 0.743], ["B", 0.4057, 0.8743, 0.5625], ["B", 0.7334, 0.3978, 0.5505], ["O", 0.9576, 0.8974, 0.4215], ["O", 0.6382, 0.1221, 0.9789], ["O", 0.7882, 0.249, 0.4426], ["O", 0.4547, 0.2901, 0.9457], ["B", 0.9157, 0.822, 0.5186], ["O", 0.9749, 0.3947, 0.8435], ["O", 0.9751, 0.5307, 0.9453], ["O", 0.4777, 0.3996, 0.5606], ["B", 0.0531, 0.3006, 0.8389], ["B", 0.9609, 0.8335, 0.4521], ["O", 0.324, 0.405, 0.9807], ["O", 0.092, 0.4003, 0.5539], ["O", 0.6851, 0.7038, 0.641], ["O", 0.0449, 0.3224, 0.7473], ["B", 0.3041, 0.6689, 0.5825], ["O", 0.1233, 0.4779, 0.493], ["O", 0.3805, 0.5773, 0.5755], ["O", 0.6677, 0.84, 0.5012], ["O", 0.6914, 0.4399, 0.7603], ["B", 0.2607, 0.022, 0.5826], ["B", 0.6365, 0.0536, 0.4476], ["B", 0.4342, 0.6698, 0.8735], ["O", 0.3738, 0.9893, 0.5722], ["B", 0.878, 0.7519, 0.7512], ["O", 0.7148, 0.9601, 0.4476], ["B", 0.5345, 0.3138, 0.5392], ["O", 0.8829, 0.6242, 0.5946], ["O", 0.4733, 0.2426, 0.5152], ["O", 0.005, 0.3232, 0.9572], ["O", 0.6734, 0.5689, 0.4746], ["O", 0.1333, 0.0214, 0.6611], ["O", 0.0479, 0.54, 0.4356], ["O", 0.9474, 0.1099, 0.6513], ["O", 0.1752, 0.5389, 0.9212], ["B", 0.8852, 0.3026, 0.5947], ["B", 0.9293, 0.4754, 0.8184], ["B", 0.5958, 0.4016, 0.7819], ["O", 0.2473, 0.1047, 0.6103], ["B", 0.8024, 0.5355, 0.6878], ["O", 0.05, 0.2277, 0.8078], ["B", 0.1, 0.367, 0.5908], ["O", 0.4283, 0.2177, 0.4517], ["B", 0.0788, 0.8967, 0.5622], ["B", 0.3867, 0.2017, 0.9262], ["O", 0.5964, 0.0873, 0.644], ["B", 0.9824, 0.0118, 0.9583], ["B", 0.0713, 0.6426, 0.7375], ["O", 0.4987, 0.8613, 0.5386], ["B", 0.1691, 0.4397, 0.5269], ["O", 0.2835, 0.8714, 0.7682], ["O", 0.3834, 0.4804, 0.9203], ["B", 0.4954, 0.0681, 0.6654], ["O", 0.2508, 0.9752, 0.8259], ["O", 0.1793, 0.2295, 0.6584], ["O", 0.6591, 0.6571, 0.8139], ["O", 0.3998, 0.9053, 0.905], ["B", 0.8736, 0.3346, 0.4383], ["O", 0.623, 0.6065, 0.9782], ["O", 0.283, 0.3434, 0.4229], ["O", 0.8322, 0.5429, 0.8281], ["O", 0.7632, 0.253, 0.7377], ["B", 0.6744, 0.6391, 0.444], ["B", 0.2421, 0.3246, 0.643], ["O", 0.8364, 0.3842, 0.5708], ["B", 0.1877, 0.7976, 0.7757], ["O", 0.5807, 0.7779, 0.696], ["B", 0.7573, 0.375, 0.735], ["B", 0.4147, 0.2782, 0.6802], ["O", 0.5129, 0.7288, 0.8959], ["O", 0.0904, 0.5225, 0.7292], ["O", 0.9365, 0.1446, 0.7585]]}, "definitions": "The barrier for holes is the channel's valence edge less the insulator's, and that for electrons is the insulator's conduction edge less the channel's. By our own rule, the glass's valence edge passes over one filled level for every 20 anions, which in oxides usually puts it 0.2 to 0.7 eV under the highest, and with nitrogen can put it further. Its conduction edge passes over up to as many empty levels that are spread over fewer than ten atoms.", "run_times": ["r²SCAN and HSE06 on the channel's crystal in our DFT code (8 atoms): 49 s on 16 vCPUs (AMD EPYC).", "melt, quench and vibrations of the glass with PET-MAD, 6 runs (130 atoms): 1,594 to 1,760 s each on 4 vCPUs (Intel Xeon).", "r²SCAN relaxation of the glass in our DFT code, 6 runs (130 atoms): 505 to 1,236 s each on 16 vCPUs (AMD EPYC, Intel Xeon).", "levels of the glass in our DFT code, once with HSE06 and twice with dielectric-dependent PBE0, 6 runs (130 atoms): 222 to 370 s each on 16 vCPUs (AMD EPYC, Intel Xeon).", "melt and quench of the insulator on the channel with PET-MAD, 10 runs (260 atoms): 599 to 1,691 s each on 16 vCPUs (AMD EPYC, Intel Xeon).", "r²SCAN relaxation of the stack in our DFT code, 10 runs (260 atoms): 242 to 587 s each on 16 vCPUs (AMD EPYC, Intel Xeon)."]}